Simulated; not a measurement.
{"formula": "BaS3O9", "space_group": "P2_1", "property": "Seebeck coefficient against doping and temperature", "of": {"carriers": "electrons"}, "method": {"name": "Boltzmann equation at a constant relaxation time, on HSE06's bands with spin–orbit coupling, as our own script fitted them to its levels and r²SCAN's", "program": "The DFT code and BoltzTraP2 26.3.1", "known_error": "In our only tests with gaps over 1 eV in r²SCAN, on three oxides and TiCoSb, whose gaps reach 2.2 eV, it fell short of all 14 measured coefficients, typically by a third."}, "notes": ["BoltzTraP2 interpolated the bands from 32 k-points that symmetry leaves distinct, and misses further points near the edges by about 1 meV.", "Each mass is that of one parabolic band with as many electrons and the same conductivity or Seebeck coefficient.", "While one sign of carrier conducts, the coefficient depends on how the relaxation time changes with energy, and not on its length. The second set of values has scattering in proportion to the density of states, which in doped crystals missed measurements by more, nearly always falling short, and sometimes had the wrong sign.", "The highest power factor is sought among the dopings of 10¹⁷ to 10²¹ per cm³ that give the coefficient the carriers' own sign, and leave the Fermi level within 0.5 eV of the gap.", "Doping only moves the Fermi level in the static crystal's bands, which is crude at 10²¹ per cm³. Phonon drag and polarons are left out, and whether the crystal can be so doped or so heated isn't calculated.", "The remaining notes are on the crystal's structure and ground state.", "The gap in r²SCAN is typically 20 to 30% too narrow, by our tests."], "caution": "Some of these results are doubtful; see the notes after them.", "structure": {"cell": {"a": 8.088, "b": 7.867, "c": 7.592, "beta": 121.82}, "sites": [["Ba", "2a", 0.2745, 0, 0.3227], ["S", "2a", 0.1066, 0.136, 0.7299], ["S", "2a", 0.2145, 0.5145, 0.2502], ["S", "2a", 0.3748, 0.5221, 0.8743], ["O", "2a", 0.0718, 0.4971, 0.3401], ["O", "2a", 0.0903, 0.5546, 0.0325], ["O", "2a", 0.0181, 0.3013, 0.7036], ["O", "2a", 0.3081, 0.6905, 0.795], ["O", "2a", 0.166, 0.0966, 0.5864], ["O", "2a", 0.2503, 0.0945, 0.944], ["O", "2a", 0.3083, 0.3498, 0.2993], ["O", "2a", 0.3533, 0.6497, 0.3688], ["O", "2a", 0.4278, 0.4149, 0.7565]], "relaxed_in": "r²SCAN", "starting_structure": "a calculated one from the Alexandria database"}, "values": {"net_doping_per_cm3": [1e+18, 1e+19, 1e+20, 1e+21], "seebeck_coefficient_microvolt_per_K": {"300 K": [-734, -535, -336, -134], "600 K": [-764, -566, -367, -162], "900 K": [-775, -576, -377, -172]}, "seebeck_coefficient_with_scattering_by_density_of_states_microvolt_per_K": {"300 K": [-710, -512, -314, -120], "600 K": [-755, -557, -358, -155], "900 K": [-770, -571, -372, -167]}, "seebeck_coefficient_by_axis_microvolt_per_K": {"best conducting": {"300 K": [-755, -556, -358, -154], "600 K": [-778, -579, -380, -175], "900 K": [-784, -585, -386, -180]}, "second": {"300 K": [-702, -503, -304, -93], "600 K": [-732, -533, -334, -125], "900 K": [-748, -549, -350, -142]}, "third": {"300 K": [-688, -490, -292, -110], "600 K": [-762, -563, -365, -170], "900 K": [-783, -584, -386, -184]}}, "conductivity_over_relaxation_time_1e18_per_ohm_m_s": {"300 K": [0.0021, 0.021, 0.21, 1.8], "600 K": [0.0013, 0.013, 0.12, 1.1], "900 K": [0.00086, 0.0086, 0.085, 0.75]}, "conductivity_over_relaxation_time_by_axis_1e18_per_ohm_m_s": {"best conducting": {"300 K": [0.0039, 0.039, 0.39, 3.6], "600 K": [0.0026, 0.026, 0.26, 2.4], "900 K": [0.0019, 0.019, 0.19, 1.7]}, "second": {"300 K": [0.0024, 0.024, 0.23, 1.7], "600 K": [0.0011, 0.011, 0.11, 0.84], "900 K": [0.00064, 0.0064, 0.063, 0.52]}, "third": {"300 K": [0.00013, 0.0013, 0.012, 0.078], "600 K": [6.2e-05, 0.00062, 0.0061, 0.051], "900 K": [4.3e-05, 0.00043, 0.0042, 0.038]}}, "fermi_level_above_the_conduction_band_bottom_eV": {"300 K": [-0.17, -0.11, -0.05, 0.02], "600 K": [-0.39, -0.27, -0.15, -0.02], "900 K": [-0.62, -0.44, -0.27, -0.08]}, "conductivity_mass_in_electron_masses": {"300 K": [13, 13, 13, 16], "600 K": [22, 22, 23, 26], "900 K": [33, 33, 33, 37]}, "seebeck_mass_in_electron_masses": {"300 K": [6.4, 6.4, 6.3, 5.2], "600 K": [4.1, 4.1, 4.0, 3.4], "900 K": [2.9, 2.9, 2.9, 2.5]}, "highest_power_factor_over_relaxation_time_1e10_W_per_m_K2_s": {"300 K": 3.8, "600 K": 3.0, "900 K": 2.3}, "doping_at_that_power_factor_per_cm3": {"300 K": 5e+20, "600 K": 7e+20, "900 K": 7e+20}, "seebeck_coefficient_at_that_power_factor_microvolt_per_K": {"300 K": -196, "600 K": -201, "900 K": -204}, "gap_of_these_bands_eV": 4.77}, "ground_state": {"method": "r²SCAN", "program": "dft", "energy_above_hull_meV_per_atom": 3, "magnetic_order": "none"}, "notes_on_the_results": {"notes": ["The electrons are so heavy that they may hop rather than move in bands, which the calculation assumes.", "The bands are r²SCAN's, corrected by a fit to HSE06's own levels at 36 k-points. Near the edges the fit misses a point that is left out of it by about 1 meV, on average.", "The bands have a gap of 4.77 eV, against a gap of 3.41 eV in r²SCAN with spin–orbit coupling.", "Within 0.3 eV of their bottom, the conduction bands have minima at Γ (one valley) and at the zone-boundary point k = (0.5, 0.5, −0.5) (one valley, 0.09 eV higher). Here k is in the reciprocal axes of the conventional cell. Valleys with a barrier of under 15 meV between them count as one.", "The values without an axis are for grains of all orientations side by side. In so low a symmetry the axes are the conductivity's principal ones, which are found anew at each doping and temperature. It can conduct under 5% as well along the third as it does at best, so the coefficient there is of little use.", "The remaining notes are on the crystal's structure and ground state.", "The crystal's relaxation moved far from the starting structure."]}, "run_times": {"this_property": ["r²SCAN+SOC single point with band energies, 3 runs (26 atoms, 3×3×3 k-mesh): from 29 s (bands at 6 k-points) to 82 s (bands at 32 k-points) on 16 vCPUs (Intel Xeon), summing to 2.9 min.", "Gaussian-process model of a hybrid's correction to the bands, 3 runs: 1 to 2 s each on 4 vCPUs (Intel Xeon), summing to 4 s.", "HSE06+SOC single point with band energies, 3 runs (26 atoms, 12 k-points, light settings): from 3.2 min (bands at 9 k-points) to 3.9 min (bands at 12 k-points) on 32 vCPUs (Intel Xeon), summing to 11 min.", "BoltzTraP2, band interpolation and Boltzmann transport (26 atoms, 30 bands, 32 irreducible k-points): 7 s on 4 vCPUs (Intel Xeon).", "BoltzTraP2, band interpolation and search for valleys (26 atoms, 30 bands, 32 irreducible k-points): 2 s on 4 vCPUs (Intel Xeon).", "Together these used 6.5 vCPU-hours."]}}